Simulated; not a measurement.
{"formula": "KZn3(CO3)4", "space_group": "R32", "property": "band gap", "method": {"name": "HSE06, without phonons or spin–orbit coupling", "program": "dft", "known_error": "In our tests HSE06 and r²SCAN disagreed on which magnets are half-metals, as on Co₂MnSi and Co₂FeSi, and we have no test of one spin's gap against measurement."}, "notes": ["HSE06 exaggerates a metal's splitting of the spins, and can make a half-metal of one that really has no such gap, or no moments.", "The calculation keeps the crystal's symmetry, so it could miss a gap that needs orbitals or charges to order, or atoms to pair.", "The remaining notes are on the crystal's structure and ground state.", "Without a U, r²SCAN can turn an insulating oxide or halide with moments into a metal.", "r²SCAN can give a metal moments that are too large, or that the real one lacks, and can choose the wrong order."], "caution": "The crystal's structure or ground state is in some doubt; see the notes after the results.", "values": {"band_gap_eV": 0.0, "gap_of_one_spin_eV": 6.58}, "structure": {"cell": {"a": 9.552, "c": 8.119}, "sites": [["K", "3a", 0, 0, 0], ["Zn", "9d", 0.5425, 0, 0], ["C", "3b", 0, 0, 0.5], ["C", "9e", 0.4567, 0, 0.5], ["O", "9e", 0.5933, 0, 0.5], ["O", "9e", 0.8656, 0, 0.5], ["O", "18f", 0.0042, 0.2074, 0.2041]], "relaxed_in": "r²SCAN", "starting_structure": "a calculated one from the Alexandria database"}, "ground_state": {"method": "r²SCAN", "program": "dft", "energy_above_hull_meV_per_atom": 62, "band_gap_eV": 0.0, "magnetic_order": "ferromagnetic", "kind_of_order_is_decided_in_this_method": false}, "notes_on_the_results": {"notes": ["It is a half-metal in HSE06: the majority spin has a gap of 6.58 eV, with the Fermi level about 0.6 eV above the gap's lower edge.", "In r²SCAN it is a half-metal too.", "The remaining notes are on the crystal's structure and ground state.", "The magnetic order is undecided, since the lowest states are too close to rank with confidence.", "The ground state's Fermi level lies about 0.2 eV below a gap of about 4.8 eV, with 1 hole between them for every 20 atoms. A functional without exact exchange, or a high symmetry, can spread out a carrier that the real crystal traps."]}, "run_times": {"this_property": ["HSE06 single point with band energies (20 atoms, 100 k-points, bands at 9 k-points, spin-polarised): 4.0 min on 16 vCPUs (Intel Xeon)."]}}